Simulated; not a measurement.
{"formula": "Mg3HfCo8", "space_group": "P3m1", "property": "magnetic moments under pressure", "method": {"name": "r²SCAN, from cells of slightly less and more volume with the shape and atoms relaxed, at 0 K", "program": "dft", "known_error": "In our tests of r²SCAN on three strongly magnetic metals, the net moment's fall with pressure was within 12% of the measured one in two of them, but three times too small in YFe₂, and in 29 crystals whose d ln m/d ln V was 1 or more, another meta-GGA found no magnetic order in half, and typically differed by a factor of two in the rest."}, "notes": ["The values leave out spin–orbit coupling.", "The remaining notes are on the crystal's structure and ground state.", "r²SCAN puts the magnetic metals Cr, Fe and Co too low in energy beside many of their compounds, so one that has been made can seem unstable, most of all where that element is among its competing phases.", "r²SCAN can give a metal moments that are too large, or that the real one lacks, and can choose the wrong order."], "caution": "Some of these results are doubtful; see the notes after them.", "values": {"log_moment_slope_with_log_volume": 0.8, "hydrostatic_bulk_modulus_GPa": 138}, "structure": {"cell": {"a": 4.83, "c": 7.882}, "sites": [["Mg", "1a", 0, 0, 0], ["Mg", "1a", 0, 0, 0.37], ["Mg", "1b", "1/3", "2/3", 0.4847], ["Hf", "1b", "1/3", "2/3", 0.8639], ["Co", "1c", "2/3", "1/3", 0.4322], ["Co", "1c", "2/3", "1/3", 0.9295], ["Co", "3d", 0.4977, 0.5023, 0.179], ["Co", "3d", 0.8366, 0.1634, 0.6805]], "relaxed_in": "r²SCAN", "starting_structure": "a calculated one from the Alexandria database"}, "ground_state": {"method": "r²SCAN", "program": "dft", "energy_above_hull_meV_per_atom": 13, "magnetic_order": "ferromagnetic"}, "notes_on_the_results": {"notes": ["With 2% less and more volume (steps of 0.02 in ln V), and the shape and atoms relaxed, in the same magnetic order, the pressure changes by +2.89 and −2.61 GPa, which is a bulk modulus of 138 GPa. Each 1% of volume changes a by 0.32% and c by 0.36%.", "The integral of the spin density's size, which is 1.37 μB per atom, changes by −1.59% when squeezed and by +1.61% when stretched, so d ln m/d ln V is 0.80. The net moment changes by −0.166 and +0.189 μB per formula unit.", "Its elastic constants didn't settle whether the structure is mechanically stable, and these results are for it with its symmetry kept."]}, "run_times": {"this_property": ["r²SCAN relaxation in a fixed cell, 5 runs (12 atoms, 700 k-points, spin-polarised): from 26 s (1 step) to 61 s (3 steps) on 16 vCPUs (AMD EPYC), summing to 3.7 min."]}}